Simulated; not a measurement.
{"formula": "LaAg2Al4", "space_group": "Cmmm", "property": "orbital make-up of the electronic states", "method": {"name": "r²SCAN, with Löwdin's projections of the states", "program": "our DFT code", "known_error": "In our tests on 61 crystals, our DFT code and VASP agreed within 0.05 eV on a centre and 1 point on a share nine times in ten, but another choice of orbitals often changes a share by 10 to 60% of itself, and typically moves a centre by 0.1 eV, or by 0.3 for an early metal's d and 0.7 for a metal's p."}, "notes": ["Our DFT code projects the states on free atoms' orbitals, made orthogonal by Löwdin's method, and our own script averages over energy, so counts and shares are approximate.", "A shell's centre is the mean energy of the middle 80% of its filled states, over all its element's atoms, and its marks are the means around their 10% and 90% points. Its count includes its share of the bonds, so a formally empty shell has one too.", "Energies are from the Fermi level, and states are counted down to −12 eV, or −17 for La 5d and Al 3p. A shell may have gaps between its marks, so its centre is a mean and needn't be a level. Weight in a distant band can pull a mark far out, and the centre too.", "Densities of states are of both spins, and are converged to about 5%, except beside narrow peaks and in dips. Those at the Fermi level are averaged over about 0.1 eV, so beside a steep edge they take in its tail.", "The rest of the states lies in shells that aren't named, such as most elements' outer s, or in no orbital, as between the atoms. Most metals' empty p shells aren't projected on, so their neighbours' counts and shares take in part of that weight.", "The d shell of La is wide enough to take in part of the neighbours' states, so its weight in the filled states and at the Fermi level can be too high.", "The f shell of La is empty in the free atom, so its count is mixed in from other states, and its weight in the filled states and at the Fermi level depends much on the projection."], "structure": {"cell": {"a": 4.463, "b": 14.043, "c": 4.474}, "sites": [["La", "2a", 0, 0, 0], ["Ag", "4j", 0, 0.4039, 0.5], ["Al", "4i", 0, 0.3089, 0], ["Al", "4j", 0, 0.1879, 0.5]], "relaxed_in": "r²SCAN", "starting_structure": "a calculated one from the Alexandria database"}, "values": {"filled_shells": {"La 5d": {"electrons_per_atom": 2.3, "centre_eV": -1.98, "lower_mark_eV": -5.8, "upper_mark_eV": -0.3}, "La 4f": {"electrons_per_atom": 0.1, "centre_eV": -1.47, "lower_mark_eV": -5.4, "upper_mark_eV": -0.1}, "Ag 4d": {"electrons_per_atom": 9.7, "centre_eV": -5.81, "lower_mark_eV": -6.5, "upper_mark_eV": -4.5}, "Al 3p": {"electrons_per_atom": 2.2, "centre_eV": -3.67, "lower_mark_eV": -7.9, "upper_mark_eV": -0.7}}, "states_at_the_fermi_level_per_eV_per_atom": 0.44, "mean_states_per_eV_per_atom_in_ranges_from_the_fermi_level": {"−1.5 to 0 eV": 0.44, "−0.3 to 0 eV": 0.41, "0 to 0.3 eV": 0.39, "0 to 1.5 eV": 0.43}, "shares_at_the_fermi_level_percent": {"Al 3p": 43, "La 5d": 27, "Ag 4d": 4, "La 4f": 4, "the rest": 22}, "states_at_the_fermi_level_per_eV_per_atom_of_its_element": {"La 5d": 0.85, "La 4f": 0.11, "Ag 4d": 0.067, "Al 3p": 0.33}}, "ground_state": {"method": "r²SCAN", "program": "our DFT code", "energy_above_hull_meV_per_atom": 112, "magnetic_order": "none"}, "notes_on_the_results": {"notes": ["Within 1.5 eV of the Fermi level the density of states, per eV and atom and averaged over about 0.1 eV, is highest (0.74) at the upper end of that range. Within 1.5 eV of the Fermi level it is lowest (0.26) at +0.55 eV."]}, "run_times": {"this_property": ["Our DFT code, r²SCAN single point with density of states (7 atoms, 8×8×8 k-mesh, 3,840-point k-mesh for the density of states): 20 s on 16 vCPUs (AMD EPYC)."]}}